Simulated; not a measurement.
{"formula": "Ca3BiP", "space_group": "P2/m", "property": "optical response and colour of a metal", "method": {"name": "r²SCAN+rVV10", "program": "dft", "known_error": "In our tests on 21 metals, its reflectance near 633 nm missed the measured one by 4 percentage points in the median, but by 19 to 28 in copper, TiN and AuAl₂, and in an earlier test by 38 in VN."}, "notes": ["The spectrum is that of independent particles, without local fields or spin–orbit coupling. The free electrons' damping isn't calculated, but taken as 0.1 eV. The transitions between bands are smeared by 0.1 eV, and their lifetimes, which would smooth peaks and dips, are left out.", "A reflectance is a flat surface's at normal incidence, and the colour is that of its mirror reflection in daylight. They and ε are means over polarisations. The film is free-standing and has that mean ε, and the sunlight is AM1.5G. The sphere is far smaller than the wavelength, and a value for a range is a mean over photon energy."], "caution": "The crystal's structure or ground state is in some doubt; see the notes after the results.", "values": {"unscreened_plasma_energy_of_free_electrons_eV": null, "polarisation_of_plasmon_and_onset": "none, as they are those of the mean ε", "lowest_plasmon_eV": null, "interband_onset_eV": 1.19, "reflectance_percent": {"450 nm": 39, "550 nm": 37, "633 nm": 36, "650 nm": 36}, "permittivity_at_633_nm": {"ε1": 14, "ε2": 5.9}, "interband_ε2": {"0.5 eV": 0.15, "0.75 eV": 0.33, "1 eV": 0.44, "1.25 eV": 1.5, "1.5 eV": 2.5, "2 eV": 6.5, "3 eV": 10, "5 eV": 6.8}, "colour_CIELAB": {"L*": 67, "a*": 0, "b*": -2, "C*": 2}, "sunlight_absorbed_by_an_opaque_piece_percent": 66, "daylight_through_a_10_nm_film_percent": 39, "width_of_hyperbolic_range_eV": 0.0, "absorption_of_a_small_sphere_in_water_um2_per_um3": {"400 to 700 nm": 8.5, "700 to 1350 nm": 1.1}, "mean_interband_ε2_from_800_to_2500_nm": 0.99}, "structure": {"cell": {"a": 6.742, "b": 5.383, "c": 8.355, "beta": 92.76}, "sites": [["Ca", "1a", 0, 0, 0], ["Ca", "1d", 0.5, 0, 0], ["Ca", "2m", 0.2278, 0, 0.3823], ["Ca", "2n", 0.2407, 0.5, 0.7622], ["Bi", "2n", 0.261, 0.5, 0.1693], ["P", "2m", 0.2208, 0, 0.7117]], "relaxed_in": "r²SCAN+rVV10", "starting_structure": "a calculated one from the Alexandria database"}, "ground_state": {"method": "r²SCAN+rVV10", "program": "dft", "energy_above_hull_meV_per_atom": 64, "magnetic_order": "none"}, "notes_on_the_results": {"notes": ["In this method it is a semimetal, whose few free carriers depend on how the Fermi level is smeared. Their plasma energy comes out about 0.4 eV (0.4 along a, 0.4 along b and 0.2 perpendicular to the ab plane), which is too rough to count as a value, and the plasmon gets none either.", "Up to 8 eV, the mean ε₂ of the transitions between bands has a local peak of 14 at 3.4 eV. It first reaches 1 at 1.19 eV.", "At 633 nm, depending on the polarisation, the reflectance runs from 33 to 40%, a contrast of 7 points.", "The absorption of a small sphere of it in water has no strong, clear peak between 0.5 and 5 eV, but rises to 72 μm² per μm³ by 5 eV. The sphere's plasmon needs ε₁ near −3.5 and a small ε₂.", "From 3.96 eV to 4.76 eV, ε₁ is negative for one polarisation and positive for another, and that is the widest of several such stretches. But to count as hyperbolic it has to be larger in size than ε₂ in both, and no such range is 0.05 eV wide. Within that stretch it comes nearest at 4.32 eV, where ε is −1.6 + 9.1i along a and 1.2 + 7.6i perpendicular to the ab plane.", "The remaining notes are on the crystal's structure and ground state.", "The crystal lies 64 meV per atom above another structure of this formula, one from OQMD in space group Pnma.", "The ground state's bands, in r²SCAN+rVV10, touch or overlap only slightly, and that functional can close a real gap."]}, "run_times": {"this_property": ["r²SCAN+rVV10 single point with independent-particle optics (10 atoms, 200 k-points, 100-point k-mesh for the optics, 162 bands, k·p interpolation between the k-points): 61 s on 16 vCPUs (Intel Xeon)."]}}